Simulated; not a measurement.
{"formula": "LaAu2Ge2", "space_group": "I4/mmm", "property": "relaxed structure and ground state", "method": {"name": "vdW-DF-cx", "program": "VASP 6.6.1", "in_general": "The crystal is relaxed with density functional theory in VASP, a plane-wave PAW code, using vdW-DF-cx, a nonlocal van der Waals functional, with spin. DFT starts from a learned potential's guess (PET-MAD or PET-OMat) where that lies near the starting structure, and from the starting structure too where the guess goes far. A few collinear magnetic orders are tried wherever a moment survives, and the relaxation keeps the starting symmetry unless such an order lowers it. All this is at 0 K, for perfectly ordered crystals, without zero-point energy, spin–orbit coupling or a Hubbard U. VASP gives the energies, forces and stresses, and our own optimiser moves the atoms and the cell, with the stress corrected for the finite cutoff."}, "structure": {"cell": {"a": 4.427, "c": 10.438}, "sites": [["La", "2a", 0, 0, 0], ["Au", "4d", 0, 0.5, 0.25], ["Ge", "4e", 0, 0, 0.3827]], "relaxed_in": "vdW-DF-cx", "starting_structure": "a calculated one from the Alexandria database", "before_relaxation": {"space_group": "I4/mmm", "cell": {"a": 4.516, "c": 10.514}, "sites": [["La", "2a", 0, 0, 0], ["Au", "4d", 0, 0.5, 0.25], ["Ge", "4e", 0, 0, 0.3815]]}}, "values": {"volume_Å3_per_atom": 20.46, "density_g_per_cm3": 11.01, "formation_energy_eV_per_atom": -0.642, "band_gap_eV": 0.0, "magnetic_order": "none"}, "notes_on_the_results": {"notes": ["Relaxed LaAu₂Ge₂: space group I4/mmm, 5 atoms in the primitive cell, 20.46 Å³ per atom, 11.01 g/cm³", "Neighbours: La has 8 Ge at 3.36 Å and 8 Au at 3.42 Å [2 more Ge at 4.00 Å]. Au has 4 Ge at 2.61 Å, 4 Au at 3.13 Å and 4 La at 3.42 Å. Ge has 1 Ge at 2.45 Å, 4 Au at 2.61 Å and 4 La at 3.36 Å [1 more La at 4.00 Å].", "Formation energy: −0.642 eV per atom, from double hcp La (space group P6_3/mmc), fcc Au (space group Fm-3m) and Ge (space group Fd-3m).", "Magnetism: no moments. No lower state came from starting with parallel spins.", "Band gap (vdW-DF-cx): none, so it is a metal. The density of states at the Fermi level, averaged over about 0.1 eV, is 0.29 per eV per atom."]}, "run_times": {"this_calculation": ["The learned potential PET-MAD, first guess at the structure, which DFT may not use (5 atoms): 12 s on 4 vCPUs (Intel Xeon).", "VASP, vdW-DF-cx single point, 4 runs (5 atoms): from 32 s (243 k-points, light settings) to 59 s (243 k-points, spin-polarised, light settings) on 16 vCPUs, summing to 3.1 min.", "The learned potential PET-OMat, finite-difference Hessian to precondition DFT's relaxation (5 atoms): 12 s on 4 vCPUs (Intel Xeon).", "VASP, vdW-DF-cx relaxation (5 atoms, 200 k-points, 3 steps): 92 s on 16 vCPUs (Intel Xeon).", "VASP, vdW-DF-cx single point with band energies (5 atoms, 512 k-points, bands at 128 k-points): 2.2 min on 16 vCPUs (AMD EPYC).", "Together these used 1.8 vCPU-hours."]}}